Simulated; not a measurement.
{"formula": "Pt15Zn4Sb", "space_group": "P4/mmm", "property": "electric field gradients and quadrupole couplings", "method": {"name": "r²SCAN", "program": "dft", "known_error": "These runs use's own PAW data, which differ from the ground state's."}, "notes": ["The gradients are for atoms at rest. Vzz is the tensor's principal value of largest size. A coupling is the size of eQVzz/h, for the isotope's tabulated quadrupole moment Q (Stone, IAEA, INDC(NDS)-0833, 2021). A site's number counts its element's sites in the structure's order.", "Spin–orbit coupling is left out, which can move the gradients at and beside Pt and Sb. In our tests it moved some heavy elements' by next to nothing, and Bi's in Bi₂Se₃ by over half."], "caution": "Some of these results are doubtful; see the notes after them.", "structure": {"cell": {"a": 3.921, "c": 19.678}, "sites": [["Pt", "1a", 0, 0, 0], ["Pt", "2e", 0, 0.5, 0.5], ["Pt", "2g", 0, 0, 0.2052], ["Pt", "2g", 0, 0, 0.4017], ["Pt", "4i", 0, 0.5, 0.1074], ["Pt", "4i", 0, 0.5, 0.3037], ["Zn", "2h", 0.5, 0.5, 0.2071], ["Zn", "2h", 0.5, 0.5, 0.4017], ["Sb", "1c", 0.5, 0.5, 0]], "relaxed_in": "r²SCAN", "starting_structure": "a calculated one from the Alexandria database"}, "values": {"sites": {"Pt1": {"Vzz_1e21_V_per_m2": -20.6, "asymmetry": 0.0, "Vzz_axis": "along c"}, "Pt2": {"Vzz_1e21_V_per_m2": -8.15, "asymmetry": 0.13, "Vzz_axis": "at right angles to c"}, "Pt3": {"Vzz_1e21_V_per_m2": -6.73, "asymmetry": 0.0, "Vzz_axis": "along c"}, "Pt4": {"Vzz_1e21_V_per_m2": -7.35, "asymmetry": 0.0, "Vzz_axis": "along c"}, "Pt5": {"Vzz_1e21_V_per_m2": -13.3, "asymmetry": 0.28, "Vzz_axis": "at right angles to c"}, "Pt6": {"Vzz_1e21_V_per_m2": -7.35, "asymmetry": 0.1, "Vzz_axis": "at right angles to c"}, "Zn1": {"Vzz_1e21_V_per_m2": -0.06, "asymmetry": 0.0, "isotope": "67Zn", "quadrupole_coupling_size_MHz": 0.177, "highest_NQR_line_MHz": 0.053}, "Zn2": {"Vzz_1e21_V_per_m2": -0.01}, "Sb": {"Vzz_1e21_V_per_m2": 6.67, "asymmetry": 0.0, "isotope": "121Sb", "quadrupole_coupling_size_MHz": 87.5, "highest_NQR_line_MHz": 26.3}}}, "ground_state": {"method": "r²SCAN", "program": "dft", "energy_above_hull_meV_per_atom": 13, "magnetic_order": "none"}, "notes_on_the_results": {"notes": ["By Löwdin's projections in the DFT code, Pt1's d orbitals hold 9.10 electrons, and dxy + dx²−y² − (dxz + dyz)/2 − dz² is −0.03, with z along the axis of Vzz; Pt2's d orbitals hold 9.06 electrons, and dxy + dx²−y² − (dxz + dyz)/2 − dz² is +0.12, with z along the axis of Vzz; Pt5's d orbitals hold 9.07 electrons, and dxy + dx²−y² − (dxz + dyz)/2 − dz² is +0.07, with z along the axis of Vzz. These counts move charge from anions to cations, so they compare only between sites with like neighbours, and to about 0.03 electron. A positive imbalance makes Vzz more positive, but uneven p orbitals, which aren't counted, often outweigh it.", "The gradient at Pt1, Pt2, Pt3, Pt4, Pt5 and Pt6 is what is left of large parts that cancel.", "At Zn1, Zn2 and Sb, a coarser mesh of k-points may change the gradient by up to a quarter, or by 0.04 × 10²¹ V/m² where it is small.", "We haven't compared a gradient at Pt1, Pt2, Pt3, Pt4, Pt5 and Pt6 with measurement, so the known error doesn't cover it.", "At Zn2 the asymmetry comes out as 0.00, and 67Zn's coupling and highest NQR line as 0.044 and 0.013 MHz. Only Vzz is given as a value, and it shows only that the gradient is near zero, since in a metal so small a one may be mostly the k-mesh's noise."]}, "run_times": {"this_property": ["r²SCAN single point with electric field gradients (20 atoms, 676 k-points): 2.3 min on 4 vCPUs (Intel Xeon).", "r²SCAN single point with electric field gradients on a coarser k-mesh as a check (20 atoms, 324 k-points): 2.0 min on 4 vCPUs (Intel Xeon).", "r²SCAN single point (20 atoms, 864 k-points): 48 s on 16 vCPUs (AMD EPYC).", "Together these used 30 vCPU-minutes."]}}